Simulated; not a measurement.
{"formula": "C20H28N2O4", "space_group": "P-1", "property": "Bader charges", "method": {"name": "r²SCAN+rVV10, with Bader's analysis of the density", "program": "our DFT code", "known_error": "In our tests on over 100 crystals, our DFT code's and VASP's mean charges of an element differed by 0.01 e in the median, and by about 0.3 e at most, in perchlorates, where our DFT code's match a calculation with all the electrons."}, "notes": ["Sites are numbered by element in the order of the structure's list, and are given only where an element's atoms differ by 0.05 e or more.", "A Bader charge is not an oxidation state: in a salt it's usually smaller, and in an alloy it also counts how the atoms share the space.", "Our own script averages the atoms' charges, and gives any maximum of the density on a bond between two like atoms of a non-metal or metalloid to those atoms.", "The remaining notes are on the crystal's structure and ground state.", "In a crystal of molecules, the gap in r²SCAN+rVV10 was typically 35 to 45% narrower than by G₀W₀ in our tests."], "values": {"mean_charges_e": {"C": 0.16, "H": 0.15, "O": -1.28, "N": -1.2}, "charges_of_unlike_sites_e": {"C1": -0.05, "C2": -0.05, "C3": -0.06, "C4": -0.05, "C5": -0.05, "C6": -0.03, "C7": -0.03, "C8": 1.69, "C9": -0.02, "C10": 0.31, "H1": 0.04, "H2": 0.08, "H3": 0.07, "H4": 0.07, "H5": 0.03, "H6": 0.06, "H7": 0.51, "H8": 0.04, "H9": 0.04, "H10": 0.52, "H11": 0.06, "H12": 0.07, "H13": 0.52, "H14": 0.02}, "mean_basin_volumes_Å3": {"C": 9.9, "H": 5.4, "O": 16.6, "N": 13.3}}, "structure": {"cell": {"a": 4.871, "b": 5.645, "c": 16.38, "alpha": 94.31, "beta": 88.6, "gamma": 96.63}, "sites": [["C", "2i", 0.0105, 0.2015, 0.2121], ["C", "2i", 0.0582, 0.409, 0.1761], ["C", "2i", 0.0854, 0.5864, 0.578], ["C", "2i", 0.0935, 0.2936, 0.4644], ["C", "2i", 0.0904, 0.2974, 0.9112], ["C", "2i", 0.1403, 0.5021, 0.8739], ["C", "2i", 0.1813, 0.378, 0.5428], ["C", "2i", 0.2093, 0.1085, 0.2648], ["C", "2i", 0.2884, 0.1991, 0.9633], ["C", "2i", 0.3845, 0.2466, 0.5838], ["H", "2i", 0.1102, 0.8072, 0.0974], ["H", "2i", 0.1518, 0.6591, 0.6383], ["H", "2i", 0.1876, 0.9059, 0.7955], ["H", "2i", 0.1667, 0.1328, 0.4352], ["H", "2i", 0.318, 0.0154, 0.9416], ["H", "2i", 0.2557, 0.5181, 0.185], ["H", "2i", 0.2096, 0.234, 0.7002], ["H", "2i", 0.3407, 0.6088, 0.8805], ["H", "2i", 0.2093, 0.191, 0.0264], ["H", "2i", 0.4537, 0.4772, 0.691], ["H", "2i", 0.3325, 0.0538, 0.5721], ["H", "2i", 0.4073, 0.7078, 0.441], ["H", "2i", 0.4404, 0.7942, 0.3069], ["H", "2i", 0.4893, 0.3071, 0.9646], ["O", "2i", 0.1371, 0.9011, 0.29], ["O", "2i", 0.4361, 0.2283, 0.2828], ["N", "2i", 0.3984, 0.2964, 0.6737]], "relaxed_in": "r²SCAN+rVV10", "starting_structure": "a measured one from the Crystallography Open Database"}, "ground_state": {"method": "r²SCAN+rVV10", "program": "our DFT code", "energy_above_hull_meV_per_atom": 140, "magnetic_order": "none"}, "notes_on_the_results": {"notes": ["The remaining notes are on the crystal's structure and ground state.", "Its volume ends 7% smaller than in the measured structure from which it began. The calculation leaves out thermal and zero-point expansion."]}, "run_times": {"this_property": ["Our DFT code, r²SCAN+rVV10 single point with Bader charges (54 atoms, 96 k-points): 28 s on 16 vCPUs (AMD EPYC)."]}}